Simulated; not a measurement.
{"formula": "C14H12Co3N2O12", "space_group": "P-1", "property": "lattice thermal conductivity", "of": {"temperature_K": 600}, "method": {"name": "the phonons' Boltzmann equation with three-phonon, four-phonon and isotope scattering but none by spins, and wave-like tunnelling between branches, on forces from r²SCAN+rVV10", "program": "The DFT code, phono3py 4.13 and FourPhonon 1.3, with our own scripts for the force constants", "known_error": "In our tests near 300 K, some in PBEsol, crystals that were too anharmonic for this method or had imaginary modes came out at 0.3 to 4 times the measured value."}, "notes": ["The forces are those of the ferrimagnetic state that was calculated, at 0 K. Heat that the spins carry is left out, and so is their scattering of phonons. That scattering would lower the lattice's part, above all where the spins are disordered. In our test at 300 K, MnF₂, MnO and MnTe, and NiO and Fe₂O₃ with a U, came out at 0.7 to 1.4 times their measured conductivities, but Cr₂O₃ at 3.4 times.", "An element's sites are numbered in the order in which the structure lists them.", "Wavevectors q are in the reciprocal axes of the conventional cell.", "The remaining notes are on the crystal's structure and ground state.", "Without a U, the gap in r²SCAN+rVV10 of a compound with moments on an open d shell can be several times too narrow.", "r²SCAN+rVV10 can choose the wrong magnetic order, or give one to a crystal that really has none."], "caution": "Some of these results are doubtful; see the notes after them.", "structure": {"cell": {"a": 6.525, "b": 6.689, "c": 9.831, "alpha": 76.8, "beta": 72.05, "gamma": 77.14}, "sites": [["N", "2i", 0.2012, 0.6897, 0.643], ["H", "2i", 0.045, 0.3135, 0.4457], ["H", "2i", 0.2456, 0.6763, 0.9573], ["H", "2i", 0.2584, 0.1523, 0.1644], ["H", "2i", 0.3324, 0.3125, 0.0313], ["H", "2i", 0.2983, 0.2017, 0.5399], ["H", "2i", 0.4695, 0.6985, 0.7104], ["Co", "1a", 0, 0, 0], ["Co", "2i", 0.0381, 0.5267, 0.8409], ["C", "2i", 0.1199, 0.7169, 0.5293], ["C", "2i", 0.1382, 0.781, 0.2665], ["C", "2i", 0.2389, 0.7694, 0.3862], ["C", "2i", 0.3903, 0.1839, 0.7904], ["C", "2i", 0.4064, 0.7221, 0.6171], ["C", "2i", 0.4543, 0.7982, 0.3593], ["C", "2i", 0.4648, 0.2219, 0.5221], ["O", "2i", 0.0179, 0.649, 0.2857], ["O", "2i", 0.0893, 0.6873, 0.9762], ["O", "2i", 0.1782, 0.9232, 0.1569], ["O", "2i", 0.2791, 0.2989, 0.138], ["O", "2i", 0.2952, 0.0299, 0.8393], ["O", "2i", 0.3587, 0.342, 0.8497]], "relaxed_in": "r²SCAN+rVV10", "starting_structure": "a measured one from the Crystallography Open Database"}, "values": {"conductivity_W_per_m_K": null}, "ground_state": {"method": "r²SCAN+rVV10", "program": "dft", "energy_above_hull_meV_per_atom": 161, "magnetic_order": "ferrimagnetic", "kind_of_order_is_decided_in_this_method": false}, "notes_on_the_results": {"notes": ["The conductivity isn't settled, since the calculation gives its phonons a mean width of 13.9% of their frequencies, which is too wide for the method, whose limit is 8%. That width may be the method's error, since the crystal has stiff bonds, with phonons up to 3730 cm⁻¹, and where such bonds swing, as in a molecular ion, this method can overstate four-phonon scattering. Without four-phonon scattering, whose calculated rates are unsure once they are so high, the mean width would be 2.9%. The fitted force constants give no imaginary phonon.", "The solution itself came to 1.90 W/(m K), as a mean over directions. That and the figures below may be far off, and count as no values. In our tests, crystals that were too anharmonic mostly came out at 0.4 to 0.9 times their measured conductivities, but CuI at 4 times. The force constants were fitted to the forces in 142 randomly displaced supercells, with Born charges found by perturbation theory with PBEsol+U, on the crystal as relaxed in that, with a U of 3.32 eV on Co.", "By direction, the solution came to 2.05 W/(m K) along a, 1.47 along b and 2.08 along c, and its principal values are 1.17, 1.94 and 2.59. The lowest lies 27° from the normal to a and c.", "The heat capacity is 3.16 MJ/(m³ K). In displacements as large as classical thermal motion's, the cubic forces are 18% of the harmonic ones. The strongest bonds set that figure, which says little of a loosely held atom. Over all the modes, most of which carry little heat, the phonons' widths are on average 13.9% of their frequencies, and would be 2.9% without four-phonon scattering. Four-phonon collisions make 36% of the scattering of those that carry the heat.", "Half of the heat is carried by phonons below 54 cm⁻¹, and nine tenths below 115, in a spectrum that reaches 3730 and whose widest gap runs from 1699 to 3186. Half is carried by free paths of over 9.6 nm, in modes that hold 0.48% of the heat capacity. Half is carried by phonons that are faster than 3.0 km/s, and half by those that live longer than 3.1 ps. These medians follow whichever modes still carry the heat, so more scattering can raise them. Those figures are of the mean over directions. In the worst one, half of the heat is carried by modes that hold 0.33% of the heat capacity, and the carriers' velocities have a median component that way of 1.7 km/s, and their lifetimes a median of 2.9 ps. In the best, those are 0.30%, 2.3 km/s and 3.0 ps.", "By frequency, 22% of the heat is carried below 40 cm⁻¹, and from there, in steps of 20 cm⁻¹, the shares are 41, 14, 10, 4, 2, 1 and 1%, with 5% above 180. By branch, counted from the lowest at each wavevector, the first 6 carry 26, 33, 20, 5, 4 and 1%, and the other 123 together 11%.", "These are the 8 modes with the largest shares of the heat on this mesh of 75 wavevectors, each with its number of equivalent wavevectors, its frequency, speed and lifetime, and their joint share: branch 3 at q = (1/5, 0, 0), ×2, 55 cm⁻¹, 6.1 km/s, 3.2 ps, 7.1%; branch 3 at q = (0, 1/5, 0), ×2, 52 cm⁻¹, 4.9 km/s, 4.3 ps, 6.0%; branch 2 at q = (0, 1/5, 0), ×2, 31 cm⁻¹, 3.8 km/s, 5.5 ps, 4.5%; branch 2 at q = (1/5, 0, 0), ×2, 39 cm⁻¹, 3.6 km/s, 5.5 ps, 4.4%; branch 2 at q = (0, 0, 1/3), ×2, 43 cm⁻¹, 3.4 km/s, 5.0 ps, 4.1%; branch 2 at q = (1/5, 0, 1/3), ×2, 46 cm⁻¹, 3.4 km/s, 4.7 ps, 3.6%; branch 1 at q = (0, 1/5, 0), ×2, 26 cm⁻¹, 3.1 km/s, 6.2 ps, 3.4%; branch 1 at q = (1/5, 0, 0), ×2, 27 cm⁻¹, 2.4 km/s, 9.6 ps, 3.3%. The modes nearest Γ also stand for the longer waves that the mesh misses, so their shares, and those of the lowest frequencies, depend on the mesh. The four-phonon rates are sampled at random, so the lifetime and share of a mode that is scattered mostly that way can be far off.", "It would be 33% higher without four-phonon scattering, the same with one isotope of each element, and the same by relaxation times. Tunnelling between modes gives 57% of it, or 1.1 W/(m K), which is left out of the shares of the heat above. Our own correction for the longest sound waves, which phono3py's mesh samples poorly, gives 11% of the conductivity. In grains of 100 nm, whose walls scatter every phonon, it is 1.80 W/(m K), or 95% as much. That includes 1.1 W/(m K) of tunnelling, which was calculated again with the walls' scattering added to the modes' widths. Of the heat in those grains, tunnelling aside, half is carried below 55 cm⁻¹ and nine tenths below 121, and the lowest three branches carry 77%. With tunnelling, the conductivity within such a grain is 1.97 W/(m K) along a, 1.39 along b and 1.98 along c. Tunnelling isn't calculated again for the mean values without four-phonon scattering and with one isotope of each element, but is held at 1.1 W/(m K).", "By the fitted force constants, the lowest optical mode at Γ is 76 cm⁻¹, with 55% of its kinetic energy on O (15% on O5 and 12% on O1), 23% on C and 18% on Co (18% on Co2); and the lowest mode of the waves that double the cell, at q = (0, 0, 1/2), is 33 cm⁻¹, moving the atoms mostly along b, with 42% of its kinetic energy on O, 41% on Co (26% on Co2 and 15% on Co1) and 13% on C. Under 40 cm⁻¹ the fit can be off by tens of cm⁻¹, and can hide a weak instability. A mode can be low because its atoms are heavy, so these shares needn't show which atom is held most loosely.", "At 600 K its phonons are strongly damped. Heat then also shifts their frequencies, which is left out, and can change the value by a third or more. The widths and the four-phonon share may be too high, and the conductivity too low, since the crystal has stiff bonds, with phonons up to 3730 cm⁻¹, and where such bonds swing, as in a molecular ion, this method can overstate four-phonon scattering. Hydrogen's zero-point motion is large, and its effect on the force constants is left out. In our test, r²SCAN gave LiH 1.5 times its measured conductivity, and NaH 3 times a pressed pellet's.", "A separate calculation of its harmonic spectrum, by frozen waves, found no imaginary mode at its own wavevectors.", "The remaining notes are on the crystal's structure and ground state.", "The magnetic order is undecided, since the lowest states are too close to rank with confidence."]}, "run_times": {"this_property": ["Drawing of randomly displaced supercells: 11 s on 4 vCPUs (AMD EPYC).", "r²SCAN+rVV10 single point, 146 runs (spin-polarised): from 27 s (129 atoms, 4 k-points) to 8.8 min (215 atoms, 6 k-points) on 16 vCPUs, summing to 5.0 h.", "PBEsol+U single point, 3 runs (43 atoms, spin-polarised): from 9 s (32 k-points) to 73 s (120 k-points) on 16 vCPUs, summing to 1.7 min.", "PBEsol+U search for the lowest filling of the orbitals (43 atoms, 12 k-points, spin-polarised, light settings): 2.6 min on 4 vCPUs (Intel Xeon).", "PBEsol+U relaxation (43 atoms, 32 k-points, spin-polarised, 8 steps): 32 s on 16 vCPUs (AMD EPYC).", "PBEsol+U single point with band energies, 3 runs (43 atoms, 120 k-points, spin-polarised): from 32 s (bands at 15 k-points) to 2.4 min (bands at 107 k-points) on 16 vCPUs, summing to 3.5 min.", "PBEsol+U DFPT permittivity and Born charges with their ground state (43 atoms, 48 k-points, 4×4×4 k-mesh for the field's response in a reduced basis, spin-polarised): 7.0 min on 16 vCPUs (AMD EPYC).", "phono3py and FourPhonon, phonon Boltzmann transport with three-phonon scattering and randomly sampled four-phonon processes, after a fit of force constants to given forces (43 atoms, 75 three-phonon q-points): 61 min on 16 vCPUs (Intel Xeon).", "Together these used 99 vCPU-hours."]}}